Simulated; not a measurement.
{"series": "Permittivity and gap: perovskite SrTiO₃ with n times 1 Ba for Sr, in the lowest arrangement found, as a (001) film at −1% biaxial strain", "what_changes": "the share", "about": "These values are gathered from the members' own records, and the series may have further members that aren't given here. A pair of members is compared in the methods that have both. The methods disagree on it if two put it in opposite orders, each by more than any stated margin, and it's otherwise too close to tell if one is within that margin. Signs are counted likewise. A percentage is null where the mean size is within the margin. Agreement between methods doesn't show that they're right.", "quantities": [{"quantity": "1000 over the static permittivity normal to the film", "methods_and_checks": [{"for": ["n = 0"], "about": "DFT in VASP at 0 K, in small ordered cells, from structures that the learned potential PET-MAD proposed. Each functional has its own relaxations. A ferroelectric cell's permittivity is that of one frozen domain. So a dopant or strain that makes it more polar can lower it here, and yet raise it at room temperature, by bringing the Curie point nearer. No such permittivity has a check against measurements. Of the checks against measurements that bear on such cells, r²SCAN+rVV10 passed 2 and missed 3, as the members' records say. Undoped SrTiO₃ is slightly ferroelectric here in r²SCAN+rVV10 and PBEsol, but not in the LDA, so a change that undoes this can raise its permittivity. The real crystal isn't polar even when cold, because of its ions' quantum motion, which is left out here."}, {"for": ["n = 1 in 4 formula units, Sr₃BaTi₄O₁₂", "n = 3 in 4 formula units, SrBa₃Ti₄O₁₂"], "about": "DFT in VASP at 0 K, in small ordered cells, from structures that the learned potential PET-MAD proposed. Each functional has its own relaxations. A ferroelectric cell's permittivity is that of one frozen domain. So a dopant or strain that makes it more polar can lower it here, and yet raise it at room temperature, by bringing the Curie point nearer. No such permittivity has a check against measurements. Of the checks against measurements that bear on such cells, r²SCAN+rVV10 passed 2 and missed 4, as the members' records say. It missed the check of changes with doping and alloying. A doped cell is one arrangement in one shape of cell, either of which can decide the sign of a change. Undoped SrTiO₃ is slightly ferroelectric here in r²SCAN+rVV10 and PBEsol, but not in the LDA, so a change that undoes this can raise its permittivity. The real crystal isn't polar even when cold, because of its ions' quantum motion, which is left out here."}], "members": [{"member": "n = 0", "note": "By formal charges, its ions' shifts give a polarisation in µC/cm² of 10.7 in r²SCAN+rVV10, 11.6 in PBEsol and 3.9 in the LDA. Its own record lists a doubt.", "r²SCAN+rVV10": 9.1, "PBEsol": 10.2, "LDA": 1.4}, {"member": "n = 1 in 4 formula units, Sr₃BaTi₄O₁₂", "note": "By formal charges, its ions' shifts give a polarisation in µC/cm² of 16.4 in r²SCAN+rVV10, 18.5 in PBEsol and 12.7 in the LDA. Its own record lists a doubt.", "r²SCAN+rVV10": 17.8, "PBEsol": 18.6, "LDA": 9.3}, {"member": "n = 3 in 4 formula units, SrBa₃Ti₄O₁₂", "note": "By formal charges, its ions' shifts give a polarisation in µC/cm² of 20.9 in r²SCAN+rVV10, 20.9 in PBEsol and 16.7 in the LDA. Its own record lists a doubt.", "r²SCAN+rVV10": 28.7, "PBEsol": 26.3, "LDA": 22.0}], "agreement": {"margin": 0.4, "all methods": {"on_each_member's_sign": {"agree": 3, "disagree": 0}, "on_each_pair's_order": {"agree": 3, "disagree": 0}}, "PBEsol against r²SCAN+rVV10": {"on_each_member's_sign": {"agree": 3, "disagree": 0}, "on_each_pair's_order": {"agree": 3, "disagree": 0}, "mean_difference": -0.167, "mean_absolute_difference_as_percent_of_the_mean_size": 7.7, "mean_absolute_difference_in_changes_between_members_as_percent_of_their_mean_size": 17.9}, "LDA against r²SCAN+rVV10": {"on_each_member's_sign": {"agree": 3, "disagree": 0}, "on_each_pair's_order": {"agree": 3, "disagree": 0}, "mean_difference": -7.63, "mean_absolute_difference_as_percent_of_the_mean_size": 41.2, "mean_absolute_difference_in_changes_between_members_as_percent_of_their_mean_size": 9.2}}}, {"quantity": "1000 over the mean static permittivity", "methods_and_checks": [{"for": ["n = 0"], "about": "DFT in VASP at 0 K, in small ordered cells, from structures that the learned potential PET-MAD proposed. Each functional has its own relaxations. A ferroelectric cell's permittivity is that of one frozen domain. So a dopant or strain that makes it more polar can lower it here, and yet raise it at room temperature, by bringing the Curie point nearer. No such permittivity has a check against measurements. Of the checks against measurements that bear on such cells, r²SCAN+rVV10 passed 2 and missed 3, as the members' records say. Undoped SrTiO₃ is slightly ferroelectric here in r²SCAN+rVV10 and PBEsol, but not in the LDA, so a change that undoes this can raise its permittivity. The real crystal isn't polar even when cold, because of its ions' quantum motion, which is left out here."}, {"for": ["n = 1 in 4 formula units, Sr₃BaTi₄O₁₂", "n = 3 in 4 formula units, SrBa₃Ti₄O₁₂"], "about": "DFT in VASP at 0 K, in small ordered cells, from structures that the learned potential PET-MAD proposed. Each functional has its own relaxations. A ferroelectric cell's permittivity is that of one frozen domain. So a dopant or strain that makes it more polar can lower it here, and yet raise it at room temperature, by bringing the Curie point nearer. No such permittivity has a check against measurements. Of the checks against measurements that bear on such cells, r²SCAN+rVV10 passed 2 and missed 4, as the members' records say. It missed the check of changes with doping and alloying. A doped cell is one arrangement in one shape of cell, either of which can decide the sign of a change. Undoped SrTiO₃ is slightly ferroelectric here in r²SCAN+rVV10 and PBEsol, but not in the LDA, so a change that undoes this can raise its permittivity. The real crystal isn't polar even when cold, because of its ions' quantum motion, which is left out here."}], "members": [{"member": "n = 0", "note": "By formal charges, its ions' shifts give a polarisation in µC/cm² of 10.7 in r²SCAN+rVV10, 11.6 in PBEsol and 3.9 in the LDA. Its own record lists a doubt.", "r²SCAN+rVV10": 5.2, "PBEsol": 3.4, "LDA": 2.7}, {"member": "n = 1 in 4 formula units, Sr₃BaTi₄O₁₂", "note": "By formal charges, its ions' shifts give a polarisation in µC/cm² of 16.4 in r²SCAN+rVV10, 18.5 in PBEsol and 12.7 in the LDA. Its own record lists a doubt.", "r²SCAN+rVV10": 5.2, "PBEsol": 4.1, "LDA": 5.5}, {"member": "n = 3 in 4 formula units, SrBa₃Ti₄O₁₂", "note": "By formal charges, its ions' shifts give a polarisation in µC/cm² of 20.9 in r²SCAN+rVV10, 20.9 in PBEsol and 16.7 in the LDA. Its own record lists a doubt.", "r²SCAN+rVV10": 4.5, "PBEsol": 3.3, "LDA": 4.4}], "agreement": {"margin": 0.3, "all methods": {"on_each_member's_sign": {"agree": 3, "disagree": 0}, "on_each_pair's_order": {"agree": 1, "disagree": 1, "too_close_to_tell": 1}}, "PBEsol against r²SCAN+rVV10": {"on_each_member's_sign": {"agree": 3, "disagree": 0}, "on_each_pair's_order": {"agree": 1, "disagree": 0, "too_close_to_tell": 2}, "mean_difference": -1.37, "mean_absolute_difference_as_percent_of_the_mean_size": 27.5, "mean_absolute_difference_in_changes_between_members_as_percent_of_their_mean_size": 100.0}, "LDA against r²SCAN+rVV10": {"on_each_member's_sign": {"agree": 3, "disagree": 0}, "on_each_pair's_order": {"agree": 1, "disagree": 1, "too_close_to_tell": 1}, "mean_difference": -0.767, "mean_absolute_difference_as_percent_of_the_mean_size": 19.5, "mean_absolute_difference_in_changes_between_members_as_percent_of_their_mean_size": 400.0}}}, {"quantity": "the permittivity between fields of ±1 MV/cm normal to the film", "methods_and_checks": [{"for": ["n = 0"], "about": "DFT in VASP at 0 K, in small ordered cells, from structures that the learned potential PET-MAD proposed. Each functional has its own relaxations. Of the checks against measurements that bear on such cells, r²SCAN+rVV10 passed none and missed 1, as the members' records say."}, {"for": ["n = 1 in 4 formula units, Sr₃BaTi₄O₁₂", "n = 3 in 4 formula units, SrBa₃Ti₄O₁₂"], "about": "DFT in VASP at 0 K, in small ordered cells, from structures that the learned potential PET-MAD proposed. Each functional has its own relaxations. Of the checks against measurements that bear on such cells, r²SCAN+rVV10 passed none and missed 1, as the members' records say. A doped cell is one arrangement in one shape of cell, either of which can decide the sign of a change."}], "members": [{"member": "n = 0", "note": "The field switches it in every functional. Its own record lists a doubt.", "r²SCAN+rVV10": 273.0, "PBEsol": 281.0, "LDA": 223.0}, {"member": "n = 1 in 4 formula units, Sr₃BaTi₄O₁₂", "note": "The field switches it in the LDA. Its own record lists a doubt.", "r²SCAN+rVV10": 61.5, "PBEsol": 56.6, "LDA": 309.0}, {"member": "n = 3 in 4 formula units, SrBa₃Ti₄O₁₂", "note": "Its own record lists a doubt.", "r²SCAN+rVV10": 35.3, "PBEsol": 38.7, "LDA": 46.9}], "agreement": {"margin": 6.7, "all methods": {"on_each_member's_sign": {"agree": 3, "disagree": 0}, "on_each_pair's_order": {"agree": 2, "disagree": 1}}, "PBEsol against r²SCAN+rVV10": {"on_each_member's_sign": {"agree": 3, "disagree": 0}, "on_each_pair's_order": {"agree": 3, "disagree": 0}, "mean_difference": 2.17, "mean_absolute_difference_as_percent_of_the_mean_size": 4.4, "mean_absolute_difference_in_changes_between_members_as_percent_of_their_mean_size": 5.4}, "LDA against r²SCAN+rVV10": {"on_each_member's_sign": {"agree": 3, "disagree": 0}, "on_each_pair's_order": {"agree": 2, "disagree": 1}, "mean_difference": 69.7, "mean_absolute_difference_as_percent_of_the_mean_size": 83.6, "mean_absolute_difference_in_changes_between_members_as_percent_of_their_mean_size": 125.2}}}, {"quantity": "the gap, in eV", "methods_and_checks": [{"for": ["n = 0"], "about": "DFT in VASP at 0 K, in small ordered cells, from structures that the learned potential PET-MAD proposed. Each functional has its own relaxations, but for the hybrids and any G₀W₀, which are on the r²SCAN+rVV10 structures. Of the checks against measurements that bear on such cells, HSE06 passed 1 and missed none, as the members' records say."}, {"for": ["n = 1 in 4 formula units, Sr₃BaTi₄O₁₂", "n = 3 in 4 formula units, SrBa₃Ti₄O₁₂"], "about": "DFT in VASP at 0 K, in small ordered cells, from structures that the learned potential PET-MAD proposed. Each functional has its own relaxations, but for the hybrids and any G₀W₀, which are on the r²SCAN+rVV10 structures. Of the checks against measurements that bear on such cells, HSE06 passed 1 and missed none, as the members' records say. A doped cell is one arrangement in one shape of cell, either of which can decide the sign of a change."}], "members": [{"member": "n = 0", "note": "Its own record lists a doubt.", "r²SCAN+rVV10": 2.47, "PBEsol": 2.09, "LDA": 2.06, "HSE06": 3.6, "dielectric-dependent hybrid": 3.53}, {"member": "n = 1 in 4 formula units, Sr₃BaTi₄O₁₂", "note": "Its own record lists a doubt.", "r²SCAN+rVV10": 2.28, "PBEsol": 1.87, "LDA": 1.93, "HSE06": 3.4, "dielectric-dependent hybrid": 3.35}, {"member": "n = 3 in 4 formula units, SrBa₃Ti₄O₁₂", "note": "Its own record lists a doubt.", "r²SCAN+rVV10": 2.32, "PBEsol": 1.91, "LDA": 1.84, "HSE06": 3.44, "dielectric-dependent hybrid": 3.4}], "agreement": {"margin": 0.02, "all methods": {"on_each_member's_sign": {"agree": 3, "disagree": 0}, "on_each_pair's_order": {"agree": 2, "disagree": 1}}, "PBEsol against r²SCAN+rVV10": {"on_each_member's_sign": {"agree": 3, "disagree": 0}, "on_each_pair's_order": {"agree": 3, "disagree": 0}, "mean_difference": -0.4, "mean_absolute_difference_as_percent_of_the_mean_size": 17.0, "mean_absolute_difference_in_changes_between_members_as_percent_of_their_mean_size": 15.8}, "LDA against r²SCAN+rVV10": {"on_each_member's_sign": {"agree": 3, "disagree": 0}, "on_each_pair's_order": {"agree": 2, "disagree": 1}, "mean_difference": -0.413, "mean_absolute_difference_as_percent_of_the_mean_size": 17.5, "mean_absolute_difference_in_changes_between_members_as_percent_of_their_mean_size": 68.4}, "HSE06 against r²SCAN+rVV10": {"on_each_member's_sign": {"agree": 3, "disagree": 0}, "on_each_pair's_order": {"agree": 3, "disagree": 0}, "mean_difference": 1.12, "mean_absolute_difference_as_percent_of_the_mean_size": 47.7, "mean_absolute_difference_in_changes_between_members_as_percent_of_their_mean_size": 5.3}, "dielectric-dependent hybrid against r²SCAN+rVV10": {"on_each_member's_sign": {"agree": 3, "disagree": 0}, "on_each_pair's_order": {"agree": 3, "disagree": 0}, "mean_difference": 1.07, "mean_absolute_difference_as_percent_of_the_mean_size": 45.4, "mean_absolute_difference_in_changes_between_members_as_percent_of_their_mean_size": 10.5}}}]}